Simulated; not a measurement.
{"formula": "AgAlSiSe4", "space_group": "I-4", "property": "Seebeck coefficient against doping and temperature", "of": {"carriers": "electrons"}, "method": {"name": "Boltzmann equation at a constant relaxation time, on r²SCAN's bands with spin–orbit coupling and without rVV10", "program": "The DFT code and BoltzTraP2 26.3.1", "known_error": "In our only tests with gaps over 1 eV in r²SCAN, on three oxides and TiCoSb, whose gaps reach 2.2 eV, it fell short of all 14 measured coefficients, typically by a third."}, "notes": ["BoltzTraP2 interpolated the bands from 262 k-points that symmetry leaves distinct, and misses further points near the edges by about 1 meV.", "Each mass is that of one parabolic band with as many electrons and the same conductivity or Seebeck coefficient.", "The values without an axis are for grains of all orientations side by side.", "While one sign of carrier conducts, the coefficient depends on how the relaxation time changes with energy, and not on its length. The second set of values has scattering in proportion to the density of states, which in doped crystals missed measurements by more, nearly always falling short, and sometimes had the wrong sign.", "Doping only moves the Fermi level in the static crystal's bands, which is crude at 10²¹ per cm³. Phonon drag and polarons are left out, and whether the crystal can be so doped or so heated isn't calculated.", "The remaining notes are on the crystal's structure and ground state.", "r²SCAN+rVV10 puts Cu's and Ag's filled d levels too high, so such a compound's gap is typically 0.6 to 1.1 eV too narrow, and can close."], "values": {"net_doping_per_cm3": [1e+18, 1e+19, 1e+20, 1e+21], "seebeck_coefficient_microvolt_per_K": {"300 K": [-335, -158, -78, -44], "600 K": [-471, -283, -150, -83], "900 K": [-576, -383, -219, -114]}, "seebeck_coefficient_with_scattering_by_density_of_states_microvolt_per_K": {"300 K": [-274, -98, 9, 7], "600 K": [-367, -175, -26, 8], "900 K": [-442, -247, -76, 1]}, "seebeck_coefficient_by_axis_microvolt_per_K": {"a": {"300 K": [-332, -154, -69, -46], "600 K": [-459, -271, -138, -87], "900 K": [-564, -370, -209, -118]}, "c": {"300 K": [-348, -177, -105, -42], "600 K": [-514, -327, -181, -76], "900 K": [-613, -418, -242, -105]}}, "conductivity_over_relaxation_time_1e18_per_ohm_m_s": {"300 K": [0.1, 0.99, 6.8, 40], "600 K": [0.081, 0.78, 6.1, 38], "900 K": [0.061, 0.6, 5.2, 34]}, "conductivity_over_relaxation_time_by_axis_1e18_per_ohm_m_s": {"a": {"300 K": [0.13, 1.2, 7.6, 39], "600 K": [0.097, 0.92, 6.6, 37], "900 K": [0.068, 0.67, 5.5, 35]}, "c": {"300 K": [0.051, 0.51, 5.3, 42], "600 K": [0.051, 0.51, 5.0, 38], "900 K": [0.047, 0.46, 4.5, 33]}}, "fermi_level_above_the_conduction_band_bottom_eV": {"300 K": [-0.03, 0.04, 0.18, 0.42], "600 K": [-0.14, -0.01, 0.15, 0.4], "900 K": [-0.29, -0.11, 0.09, 0.36]}, "conductivity_mass_in_electron_masses": {"300 K": [0.27, 0.28, 0.41, 0.71], "600 K": [0.35, 0.36, 0.46, 0.75], "900 K": [0.46, 0.47, 0.54, 0.82]}, "seebeck_mass_in_electron_masses": {"300 K": [0.29, 0.31, 0.58, 1.5], "600 K": [0.42, 0.45, 0.66, 1.4], "900 K": [0.63, 0.65, 0.81, 1.4]}, "highest_power_factor_over_relaxation_time_1e10_W_per_m_K2_s": {"300 K": 7.9, "600 K": 26, "900 K": 44}, "doping_at_that_power_factor_per_cm3": {"300 K": 1e+21, "600 K": 1e+21, "900 K": 1e+21}, "seebeck_coefficient_at_that_power_factor_microvolt_per_K": {"300 K": -44, "600 K": -83, "900 K": -114}, "with_a_coefficient_of_at_least_100_microvolt_per_K": {"highest_power_factor_over_relaxation_time_1e10_W_per_m_K2_s": {"300 K": 3.1, "600 K": 20}, "doping_at_that_power_factor_per_cm3": {"300 K": 4e+19, "600 K": 4e+20}, "seebeck_coefficient_at_that_power_factor_microvolt_per_K": {"300 K": -100, "600 K": -100}}, "gap_of_these_bands_eV": 2.39}, "structure": {"cell": {"a": 5.766, "c": 10.184}, "sites": [["Ag", "2a", 0, 0, 0], ["Al", "2c", 0, 0.5, 0.25], ["Si", "2b", 0, 0, 0.5], ["Se", "8g", 0.2166, 0.2304, 0.6354]], "relaxed_in": "r²SCAN+rVV10", "starting_structure": "a guess, made by putting other elements into a structure that a learned potential had relaxed, and scaling its cell"}, "ground_state": {"method": "r²SCAN+rVV10", "program": "dft", "energy_above_hull_meV_per_atom": 0, "magnetic_order": "none"}, "notes_on_the_results": {"notes": ["The bands have a gap of 2.39 eV, against a gap of 2.40 eV without spin–orbit coupling.", "Within 0.3 eV of their bottom, the conduction bands have minima at Γ (one valley) and at the zone-boundary point k = (0, 0, 1) (one valley, 0.14 eV higher). Here k is in the reciprocal axes of the conventional cell. Valleys with a barrier of under 15 meV between them count as one.", "The highest power factor is sought among the dopings of 10¹⁷ to 10²¹ per cm³ that give the coefficient the carriers' own sign, and leave the Fermi level within 0.5 eV of the gap. At 300, 600 and 900 K it is still rising at one of those limits. At 300 and 600 K its coefficient is under 100 μV/K in size, so the carriers' own conduction of heat would leave a poor thermoelectric."]}, "run_times": {"this_property": ["r²SCAN single point, 2 runs (7 atoms): 13 s (245 k-points) and 14 s (4×4×4 k-mesh) on 4 vCPUs (AMD EPYC).", "r²SCAN single point with band energies, 2 runs (7 atoms, 4×4×4 k-mesh): 12 s (bands at 19 k-points) and 20 s (bands at 63 k-points) on 4 vCPUs (AMD EPYC).", "r²SCAN+SOC single point with band energies, 3 runs (7 atoms, 4×4×4 k-mesh): from 14 s (bands at 37 k-points) to 34 s (bands at 226 k-points) on 16 vCPUs (AMD EPYC), summing to 65 s.", "BoltzTraP2, band interpolation and Boltzmann transport (7 atoms, 14 bands, 262 irreducible k-points): 9 s on 4 vCPUs (AMD EPYC).", "BoltzTraP2, band interpolation and search for valleys (7 atoms, 14 bands, 262 irreducible k-points): 4 s on 4 vCPUs (AMD EPYC).", "Together these used 22 vCPU-minutes."]}}